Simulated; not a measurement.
{"formula": "HgAl2Cl8", "space_group": "C2/c", "property": "Bader charges", "method": {"name": "r²SCAN+rVV10, with Bader's analysis of the density", "program": "our DFT code", "known_error": "In our tests on over 100 crystals, our DFT code's and VASP's mean charges of an element differed by 0.01 e in the median, and by about 0.3 e at most, in perchlorates, where our DFT code's match a calculation with all the electrons."}, "notes": ["Sites are numbered by element in the order of the structure's list, and are given only where an element's atoms differ by 0.05 e or more.", "A Bader charge is not an oxidation state: in a salt it's usually smaller, and in an alloy it also counts how the atoms share the space.", "Our own script averages the atoms' charges, and gives any maximum of the density on a bond between two like atoms of a non-metal or metalloid to those atoms.", "The values leave out spin–orbit coupling.", "The remaining notes are on the crystal's structure and ground state.", "The gap of a halide in r²SCAN+rVV10 is typically 25 to 35% too narrow, by our tests."], "caution": "The crystal's structure or ground state is in some doubt; see the notes after the results.", "values": {"mean_charges_e": {"Hg": 0.98, "Al": 2.45, "Cl": -0.74}, "charges_of_unlike_sites_e": {"Cl1": -0.74, "Cl2": -0.7, "Cl3": -0.81, "Cl4": -0.69}, "mean_basin_volumes_Å3": {"Hg": 20.1, "Al": 4.6, "Cl": 32.4}}, "structure": {"cell": {"a": 17.164, "b": 7.723, "c": 11.791, "beta": 132.18}, "sites": [["Hg", "4e", 0, 0.0319, 0.25], ["Al", "8f", 0.0913, 0.2644, 0.0341], ["Cl", "8f", 0.07, 0.234, 0.6779], ["Cl", "8f", 0.0996, 0.2706, 0.2268], ["Cl", "8f", 0.1632, 0.4896, 0.0425], ["Cl", "8f", 0.166, 0.0297, 0.0423]], "relaxed_in": "r²SCAN+rVV10", "starting_structure": "a calculated one from the Alexandria database"}, "ground_state": {"method": "r²SCAN+rVV10", "program": "our DFT code", "energy_above_hull_meV_per_atom": 31, "magnetic_order": "none"}, "notes_on_the_results": {"notes": ["The remaining notes are on the crystal's structure and ground state.", "The crystal's relaxation moved far from the starting structure."]}, "run_times": {"this_property": ["Our DFT code, r²SCAN+rVV10 single point with Bader charges (22 atoms, 75 k-points): 14 s on 16 vCPUs (AMD EPYC)."]}}